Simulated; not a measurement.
{"formula": "Ba3Ga2Pb2", "space_group": "Immm", "property": "electric field gradients and quadrupole couplings", "method": {"name": "r²SCAN", "program": "dft", "known_error": "In our tests on 74 crystals, 83 quadrupole couplings of various elements lay typically 10% from the measured ones, and within 25% four times in five, though small ones can be far off."}, "notes": ["The gradients are for atoms at rest. Vzz is the tensor's principal value of largest size. A coupling is the size of eQVzz/h, for the isotope's tabulated quadrupole moment Q (Stone, IAEA, INDC(NDS)-0833, 2021). A site's number counts its element's sites in the structure's order.", "Spin–orbit coupling is left out, which can move the gradients at and beside Pb. In our tests it moved some heavy elements' by next to nothing, and Bi's in Bi₂Se₃ by over half.", "We haven't compared a gradient at Pb with measurement, so the known error doesn't cover it."], "caution": "Some of these results are doubtful; see the notes after them.", "values": {"sites": {"Ba1": {"Vzz_1e21_V_per_m2": 3.14, "asymmetry": 0.17, "isotope": "137Ba", "quadrupole_coupling_size_MHz": 17.9, "highest_NQR_line_MHz": 8.99}, "Ba2": {"Vzz_1e21_V_per_m2": 3.06, "asymmetry": 0.69, "isotope": "137Ba", "quadrupole_coupling_size_MHz": 17.5, "highest_NQR_line_MHz": 9.39}, "Ga": {"Vzz_1e21_V_per_m2": -3.7, "asymmetry": 0.56, "Vzz_axis": "along c (towards a neighbouring Ga)", "isotope": "69Ga", "quadrupole_coupling_size_MHz": 15.3, "highest_NQR_line_MHz": 8.04}, "Pb": {"Vzz_1e21_V_per_m2": -30.1, "asymmetry": 0.67}}}, "structure": {"cell": {"a": 4.681, "b": 5.247, "c": 20.607}, "sites": [["Ba", "2a", 0, 0, 0], ["Ba", "4j", 0.5, 0, 0.1788], ["Ga", "4i", 0, 0, 0.441], ["Pb", "4j", 0.5, 0, 0.3629]], "relaxed_in": "r²SCAN", "starting_structure": "a calculated one from the Open Quantum Materials Database"}, "ground_state": {"method": "r²SCAN", "program": "dft", "energy_above_hull_meV_per_atom": 11, "magnetic_order": "none"}, "notes_on_the_results": {"notes": ["By Löwdin's projections, Ga's p orbital along the axis of Vzz holds 0.75 electrons, and the two across it 0.73 each on average. These counts move charge from anions to cations, so they compare only between sites with like neighbours, and to about 0.03 electron. In our tests an imbalance of under 0.2 electron followed the gradient poorly.", "At Ba1, Ba2 and Pb, a coarser mesh of k-points may change the gradient by up to a quarter, or by 0.04 × 10²¹ V/m² where it is small."]}, "run_times": {"this_property": ["r²SCAN single point with electric field gradients, 2 runs (7 atoms): 14 s (720 k-points) and 20 s (1,600 k-points) on 16 vCPUs (Intel Xeon).", "r²SCAN single point (7 atoms, 392 k-points): 35 s on 4 vCPUs (Intel Xeon).", "Together these used 11 vCPU-minutes."]}}